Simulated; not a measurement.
{"formula": "YNb2Ru5B2", "space_group": "Cmmm", "property": "optical response and colour of a metal", "method": {"name": "r²SCAN", "program": "dft", "known_error": "In our tests on 21 metals, its reflectance near 633 nm missed the measured one by 4 percentage points in the median, but by 19 to 28 in copper, TiN and AuAl₂, and in an earlier test by 38 in VN."}, "notes": ["The spectrum is that of independent particles, without local fields or spin–orbit coupling. The free electrons' damping isn't calculated, but taken as 0.1 eV. The transitions between bands are smeared by 0.1 eV, and their lifetimes, which would smooth peaks and dips, are left out.", "A reflectance is a flat surface's at normal incidence, and the colour is that of its mirror reflection in daylight. They and ε are means over polarisations. The film is free-standing and has that mean ε, and the sunlight is AM1.5G. The sphere is far smaller than the wavelength, and a value for a range is a mean over photon energy.", "The lowest plasmon is taken as the first energy at which ε₁ rises through zero with an ε₂ under 2, or under 5 if that zero is sharp. The strongest peak of energy loss can lie far higher. Over 8 eV ε₁ often grazes zero, so the plasmon can be many eV wide, and another zero could have counted. Its energy hasn't been tested against measurement."], "structure": {"cell": {"a": 13.365, "b": 13.52, "c": 3.072}, "sites": [["Y", "4i", 0, 0.1759, 0], ["Nb", "4e", 0.25, 0.25, 0], ["Nb", "4g", 0.3251, 0, 0], ["Ru", "2c", 0.5, 0, 0.5], ["Ru", "2d", 0, 0, 0.5], ["Ru", "8q", 0.1088, 0.3317, 0.5], ["Ru", "8q", 0.1843, 0.1016, 0.5], ["B", "4g", 0.1214, 0, 0], ["B", "4i", 0, 0.3794, 0]], "relaxed_in": "r²SCAN", "starting_structure": "a guess, made by putting other elements into another crystal's structure, and relaxing or resizing it with learned potentials"}, "values": {"unscreened_plasma_energy_of_free_electrons_eV": 2.79, "least_unscreened_plasma_energy_over_polarisations_eV": 2.44, "polarisation_of_plasmon_and_onset": "along c", "lowest_plasmon_eV": 14.07, "interband_onset_eV": null, "reflectance_percent": {"450 nm": 57, "550 nm": 56, "633 nm": 56, "650 nm": 56}, "permittivity_at_633_nm": {"ε1": 19, "ε2": 30}, "interband_ε2": {"0.5 eV": 26, "0.75 eV": 16, "1 eV": 18, "1.25 eV": 25, "1.5 eV": 25, "2 eV": 30, "3 eV": 28, "5 eV": 13}, "colour_CIELAB": {"L*": 80, "a*": 0, "b*": -1, "C*": 1}, "sunlight_absorbed_by_an_opaque_piece_percent": 45, "daylight_through_a_10_nm_film_percent": 13, "width_of_hyperbolic_range_eV": 0.0, "absorption_of_a_small_sphere_in_water_um2_per_um3": {"400 to 700 nm": 7.0, "700 to 1350 nm": 2.5}, "mean_interband_ε2_from_800_to_2500_nm": 21}, "ground_state": {"method": "r²SCAN", "program": "dft", "energy_above_hull_meV_per_atom": 0, "magnetic_order": "none"}, "notes_on_the_results": {"notes": ["The free electrons' plasma energy is 2.79 eV (2.4 along a, 2.5 along b and 3.3 along c). The plasmon is given for light polarised along c, where the crystal conducts best. That polarisation's ε₁ first rises through zero at 0.57 eV, but with an ε₂ of 15 that is too damped to count as a plasmon. The lowest zero that is sharp, or has little loss, is the plasmon at 14.07 eV.", "Up to 8 eV, the mean ε₂ of the transitions between bands has a local peak of 31 at 2.2 eV. For light polarised along c, the ε₂ of the transitions between bands is already over 1 at 0.3 eV, the lowest energy that is looked at, so no onset is given. A clear window, in which it stays under 1 just above the plasmon, is looked for only where the plasmon lies under 5 eV.", "At 633 nm, depending on the polarisation, it reflects 55% along a, 55% along b and 58% along c, a contrast of 3 points.", "The absorption of a small sphere of it in water has no strong, clear peak between 0.5 and 5 eV, but rises to 40 μm² per μm³ by 5 eV. The sphere's plasmon needs ε₁ near −3.5 and a small ε₂.", "From 3.05 eV to 3.45 eV, ε₁ is negative for one polarisation and positive for another, and that is the widest of several such stretches. But to count as hyperbolic it has to be larger in size than ε₂ in both, and no such range is 0.05 eV wide. Within that stretch it comes nearest at 3.37 eV, where ε is −1.6 + 23i along a, 0.70 + 28i along b and 2.3 + 30i along c."]}, "run_times": {"this_property": ["r²SCAN single point with independent-particle optics (20 atoms, 224 k-points, 112-point k-mesh for the optics, 291 bands, k·p interpolation between the k-points): 55 s on 16 vCPUs (AMD EPYC)."]}}